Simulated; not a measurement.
{"formula": "Mn2CoRh9", "space_group": "P4/mmm", "property": "relaxed structure and formation energy", "method": {"name": "r²SCAN", "program": "dft", "known_error": "On magnetic metals in our tests, it missed measured formation enthalpies by 0.08 eV per atom and volumes by 2% on average. Its competing phases and elements may have used any of our builds. Put on one zero, their energies agreed within 0.13 meV per atom in nine of ten, but about one magnetic run in fifty ended in another state."}, "notes": ["A learned potential took the relaxation's first steps, and DFT finished it. No distortion of lower symmetry was looked for, except any that an order of spins or orbitals brings, so the crystal may be unstable against one.", "The hull is built from a list of measured and predicted phases of these elements, in the same method. Most of those were relaxed by a learned potential and then loosely by DFT, which in a few left the potential's cell as it was.", "In our tests the cohesive energies of 22 transition metals missed by 0.4 eV per atom on average, and a compound carries its elements' errors in proportion.", "The states at the Fermi level are averaged over about 0.1 eV.", "A label such as Rh1 counts that element's sites, in the structure's order.", "The formation energy is relative to antiferromagnetic δ-Mn (lower in r²SCAN than its usual form), ferromagnetic fcc Co (lower in r²SCAN than its usual form) and fcc Rh.", "Our list of phases has no other structure of this formula, so none was compared.", "r²SCAN puts the magnetic metals Cr, Fe and Co too low in energy beside many of their compounds, so one that has been made can seem unstable, most of all where that element is among its competing phases. In our tests, the formation energies of CoSb, Co₂P, Zr₂Co, HfCo₂, FeGe, FeSi and Cr₃Si lay about 0.1 to 0.2 eV per atom above measured ones, but those of Pt's alloys with Cr or Fe (CrPt₃, FePt, FePt₃ and Fe₃Pt) lay about as far below.", "r²SCAN can give a metal moments that are too large, or that the real one lacks, and can choose the wrong order."], "values": {"formation_energy_eV_per_atom": -0.141, "energy_above_hull_meV_per_atom": 20, "cohesive_energy_eV_per_atom": 5.15, "band_gap_eV": 0.0, "states_at_fermi_level_per_eV_per_atom": 0.98, "unenhanced_sommerfeld_coefficient_mJ_per_K2_per_mol_of_atoms": 2.32, "density_g_per_cm3": 11.19, "volume_Å3_per_atom": 13.55, "magnetic_order": "antiferromagnetic", "kind_of_order_is_decided_in_this_method": true, "net_moment_μB_per_formula_unit": 0.0, "dimensions_of_bonding": 3, "is_polar": false, "nearest_neighbours_Å": {"Co–Rh": 2.64, "Rh–Rh": 2.64, "Mn–Rh": 2.67}, "neighbours": {"Mn": "12 Rh (4 at 2.67, 4 at 2.69 and 4 at 2.70 Å) [cuboctahedron]", "Co": "12 Rh (8 at 2.64 and 4 at 2.67 Å) [cuboctahedron]", "Rh1": "8 Rh at 2.64 Å and 4 Co at 2.67 Å [cuboctahedron]", "Rh2": "8 Rh (4 at 2.67 and 4 at 2.68 Å) and 4 Mn at 2.69 Å [cuboctahedron]", "Rh3": "4 Mn at 2.67 Å and 8 Rh (4 at 2.68 and 4 at 2.70 Å) [cuboctahedron]", "Rh4": "2 Co at 2.64 Å, 8 Rh (2 at 2.64, 4 at 2.67 and 2 at 2.70 Å) and 2 Mn at 2.70 Å [cuboctahedron]"}, "shortest_distances_of_other_pairs_Å": {"Mn–Co": 3.77, "Mn–Mn": 3.78, "Co–Co": 3.78}, "lowest_mixture_of_other_formulas": [{"formula": "MnRh7", "space_group": "Fm-3m", "share_of_atoms": 0.682, "formation_energy_eV_per_atom": -0.129, "structure_is_by_analogy": true}, {"formula": "MnRh", "space_group": "Pm-3m", "share_of_atoms": 0.163, "formation_energy_eV_per_atom": -0.42, "structure_is_from": "the Materials Project"}, {"formula": "Co7Rh6", "space_group": "R-3m", "share_of_atoms": 0.155, "formation_energy_eV_per_atom": -0.029, "structure_is_from": "our own calculations"}], "energy_above_that_mixture_meV_per_atom": 20}, "structure": {"cell": {"a": 3.781, "c": 11.368}, "sites": [["Mn", "2g", 0, 0, 0.3314], ["Co", "1a", 0, 0, 0], ["Rh", "1c", 0.5, 0.5, 0], ["Rh", "2e", 0, 0.5, 0.5], ["Rh", "2h", 0.5, 0.5, 0.3323], ["Rh", "4i", 0, 0.5, 0.1623]], "relaxed_in": "r²SCAN", "before_relaxation": {"source": "a calculated one from the Alexandria database", "space_group": "P4/mmm", "cell": {"a": 3.803, "c": 11.416}, "sites": [["Mn", "2g", 0, 0, 0.3351], ["Co", "1a", 0, 0, 0], ["Rh", "1c", 0.5, 0.5, 0], ["Rh", "2e", 0, 0.5, 0.5], ["Rh", "2h", 0.5, 0.5, 0.3323], ["Rh", "4i", 0, 0.5, 0.1642]]}}, "run_times": {"relaxation_and_ground_state": ["The learned potential PET-OMat, first guess at the structure, which DFT may not use (12 atoms): 7 s on 4 vCPUs (AMD EPYC).", "r²SCAN single point, 5 runs (12 atoms, spin-polarised): from 13 s (64 k-points) to 58 s (288 k-points, light settings) on 4 vCPUs (Intel Xeon), summing to 2.8 min.", "r²SCAN single point, 12 runs (spin-polarised): from 15 s (24 atoms, 144 k-points, light settings) to 47 s (24 atoms, 324 k-points) on 16 vCPUs, summing to 4.8 min.", "r²SCAN relaxation, 2 runs (spin-polarised): 20 s (12 atoms, 256 k-points, 5 steps) and 39 s (24 atoms, 128 k-points, 6 steps) on 16 vCPUs (AMD EPYC).", "r²SCAN single point with band energies (24 atoms, 324 k-points, bands at 77 k-points, spin-polarised): 57 s on 16 vCPUs (AMD EPYC).", "Together these used 2.0 vCPU-hours."]}}